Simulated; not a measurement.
{"series": "Ions by the loss of OMe from Hf(OMe)X2, in the gas", "what_changes": "the ligand X", "about": "These values are gathered from the members' own records, and the series may have further members that aren't given here. A pair of members is compared in the methods that have both. The methods disagree on it if two put it in opposite orders, each by more than any stated margin, and it's otherwise too close to tell if one is within that margin. Signs are counted likewise. A percentage is null where the mean size is within the margin. Agreement between methods doesn't show that they're right.", "quantities": [{"quantity": "the threshold at 0 K of dissociative attachment, with the electron on what is lost, in eV", "methods_and_checks": ["A threshold is the least energy that an electron has to bring for the parts at rest, with no barrier or resonance calculated, and a negative one means that the step gives out energy. Single points in PySCF, in a triple-zeta basis with diffuse functions (quadruple zeta for CCSD(T)), on ωB97X-D3(BJ) structures, with a shared spin–orbit shift and, unless the value is vertical, zero-point energy. A member may never have been made. Each ion has the lowest form that any start reached. Other isomers weren't searched for, and may lie lower. Thresholds of attachment aren't checked against measurements."], "members": [{"member": "e⁻ + HfCp2(OMe) → HfCp2 + OCH3⁻ (X = Cp)", "note": "The singlet of HfCp2 lies too close to its triplet to be sure of its spin.", "ωB97M-V": 3.6, "PBE0-D3(BJ)": 3.45, "r²SCAN-D4": 3.48, "B2GP-PLYP-D3(BJ)": 3.65}, {"member": "e⁻ + Hf(MeCp)2(OMe) → Hf(MeCp)2 + OCH3⁻ (X = MeCp, methylcyclopentadienyl)", "note": "The singlet of Hf(MeCp)2 lies too close to its triplet to be sure of its spin.", "ωB97M-V": 3.66, "PBE0-D3(BJ)": 3.5, "r²SCAN-D4": 3.54, "B2GP-PLYP-D3(BJ)": 3.7}, {"member": "e⁻ + HfCl2(OMe) → HfCl2 + OCH3⁻ (X = Cl)", "note": "In the reference determinant of CCSD(T), HfCl2 is a mixture of spins (⟨S²⟩ is 0.51, against 0.00 for a pure singlet), which makes CCSD(T) and B2GP-PLYP-D3(BJ) less sure.", "ωB97M-V": 3.62, "PBE0-D3(BJ)": 3.81, "r²SCAN-D4": 3.92, "B2GP-PLYP-D3(BJ)": 3.87, "CCSD(T)": 3.73}, {"member": "e⁻ + Hf(NMe2)2(OMe) → Hf(NMe2)2 + OCH3⁻ (X = NMe2, dimethylamido)", "ωB97M-V": 3.37, "PBE0-D3(BJ)": 3.53, "r²SCAN-D4": 3.75, "B2GP-PLYP-D3(BJ)": 3.5}], "agreement": {"margin": 0.05, "all methods": {"on_each_member's_sign": {"agree": 4, "disagree": 0}, "on_each_pair's_order": {"agree": 1, "disagree": 2, "too_close_to_tell": 3}}, "PBE0-D3(BJ) against ωB97M-V": {"on_each_member's_sign": {"agree": 4, "disagree": 0}, "on_each_pair's_order": {"agree": 1, "disagree": 1, "too_close_to_tell": 4}, "mean_difference": 0.01, "mean_absolute_difference_as_percent_of_the_mean_size": 4.6, "mean_absolute_difference_in_changes_between_members_as_percent_of_their_mean_size": 152.8}, "r²SCAN-D4 against ωB97M-V": {"on_each_member's_sign": {"agree": 4, "disagree": 0}, "on_each_pair's_order": {"agree": 2, "disagree": 2, "too_close_to_tell": 2}, "mean_difference": 0.11, "mean_absolute_difference_as_percent_of_the_mean_size": 6.5, "mean_absolute_difference_in_changes_between_members_as_percent_of_their_mean_size": 215.7}, "B2GP-PLYP-D3(BJ) against ωB97M-V": {"on_each_member's_sign": {"agree": 4, "disagree": 0}, "on_each_pair's_order": {"agree": 3, "disagree": 0, "too_close_to_tell": 3}, "mean_difference": 0.117, "mean_absolute_difference_as_percent_of_the_mean_size": 3.3, "mean_absolute_difference_in_changes_between_members_as_percent_of_their_mean_size": 79.8}}}, {"quantity": "the threshold at 0 K of dissociative ionisation, in eV", "methods_and_checks": ["A threshold is the least energy that an electron has to bring for the parts at rest, with no barrier or resonance calculated, and a negative one means that the step gives out energy. Single points in PySCF, in a triple-zeta basis with diffuse functions (quadruple zeta for CCSD(T)), on ωB97X-D3(BJ) structures, with a shared spin–orbit shift and, unless the value is vertical, zero-point energy. A member may never have been made. Each ion has the lowest form that any start reached. Other isomers weren't searched for, and may lie lower. The check that follows covers only the members that are marked as within it. On 16 measured thresholds of dissociative ionisation (of halomethanes, three hydrides and three carbonyls), ωB97M-V is off by a mean of 0.25 eV (2.1%), which passes the limit of 3% that was set beforehand, as do its trends."], "members": [{"member": "e⁻ + HfCp2(OMe) → HfCp2⁺ + OCH3 + 2 e⁻ (X = Cp)", "ωB97M-V": 10.29, "PBE0-D3(BJ)": 10.13, "r²SCAN-D4": 10.26, "B2GP-PLYP-D3(BJ)": 10.44}, {"member": "e⁻ + Hf(MeCp)2(OMe) → Hf(MeCp)2⁺ + OCH3 + 2 e⁻ (X = MeCp, methylcyclopentadienyl)", "ωB97M-V": 10.18, "PBE0-D3(BJ)": 10.0, "r²SCAN-D4": 10.13, "B2GP-PLYP-D3(BJ)": 10.32}, {"member": "e⁻ + HfCl2(OMe) → HfCl2⁺ + OCH3 + 2 e⁻ (X = Cl)", "ωB97M-V": 12.74, "PBE0-D3(BJ)": 12.58, "r²SCAN-D4": 12.66, "B2GP-PLYP-D3(BJ)": 12.83, "CCSD(T)": 12.89}, {"member": "e⁻ + Hf(NMe2)2(OMe) → Hf(NMe2)2⁺ + OCH3 + 2 e⁻ (X = NMe2, dimethylamido)", "ωB97M-V": 10.7, "PBE0-D3(BJ)": 10.51, "r²SCAN-D4": 10.58, "B2GP-PLYP-D3(BJ)": 10.72}], "agreement": {"margin": 0.05, "all methods": {"on_each_member's_sign": {"agree": 4, "disagree": 0}, "on_each_pair's_order": {"agree": 6, "disagree": 0}}, "PBE0-D3(BJ) against ωB97M-V": {"on_each_member's_sign": {"agree": 4, "disagree": 0}, "on_each_pair's_order": {"agree": 6, "disagree": 0}, "mean_difference": -0.172, "mean_absolute_difference_as_percent_of_the_mean_size": 1.6, "mean_absolute_difference_in_changes_between_members_as_percent_of_their_mean_size": 1.4}, "r²SCAN-D4 against ωB97M-V": {"on_each_member's_sign": {"agree": 4, "disagree": 0}, "on_each_pair's_order": {"agree": 6, "disagree": 0}, "mean_difference": -0.07, "mean_absolute_difference_as_percent_of_the_mean_size": 0.6, "mean_absolute_difference_in_changes_between_members_as_percent_of_their_mean_size": 3.7}, "B2GP-PLYP-D3(BJ) against ωB97M-V": {"on_each_member's_sign": {"agree": 4, "disagree": 0}, "on_each_pair's_order": {"agree": 6, "disagree": 0}, "mean_difference": 0.1, "mean_absolute_difference_as_percent_of_the_mean_size": 0.9, "mean_absolute_difference_in_changes_between_members_as_percent_of_their_mean_size": 5.4}}}, {"quantity": "the threshold at 0 K of dissociative attachment, with the electron on what remains, in eV", "methods_and_checks": ["A threshold is the least energy that an electron has to bring for the parts at rest, with no barrier or resonance calculated, and a negative one means that the step gives out energy. Single points in PySCF, in a triple-zeta basis with diffuse functions (quadruple zeta for CCSD(T)), on ωB97X-D3(BJ) structures, with a shared spin–orbit shift and, unless the value is vertical, zero-point energy. A member may never have been made. Each ion has the lowest form that any start reached. Other isomers weren't searched for, and may lie lower. Thresholds of attachment aren't checked against measurements."], "members": [{"member": "e⁻ + HfCp2(OMe) → HfCp2⁻ + OCH3 (X = Cp)", "ωB97M-V": 4.97, "PBE0-D3(BJ)": 4.52, "r²SCAN-D4": 4.5, "B2GP-PLYP-D3(BJ)": 4.95}, {"member": "e⁻ + Hf(MeCp)2(OMe) → Hf(MeCp)2⁻ + OCH3 (X = MeCp, methylcyclopentadienyl)", "ωB97M-V": 5.03, "PBE0-D3(BJ)": 4.58, "r²SCAN-D4": 4.56, "B2GP-PLYP-D3(BJ)": 5.0}, {"member": "e⁻ + HfCl2(OMe) → HfCl2⁻ + OCH3 (X = Cl)", "ωB97M-V": 3.83, "PBE0-D3(BJ)": 3.9, "r²SCAN-D4": 4.07, "B2GP-PLYP-D3(BJ)": 4.02, "CCSD(T)": 3.93}, {"member": "e⁻ + Hf(NMe2)2(OMe) → Hf(NMe2)2⁻ + OCH3 (X = NMe2, dimethylamido)", "ωB97M-V": 4.92, "PBE0-D3(BJ)": 4.81, "r²SCAN-D4": 4.9, "B2GP-PLYP-D3(BJ)": 5.06}], "agreement": {"margin": 0.05, "all methods": {"on_each_member's_sign": {"agree": 4, "disagree": 0}, "on_each_pair's_order": {"agree": 3, "disagree": 1, "too_close_to_tell": 2}}, "PBE0-D3(BJ) against ωB97M-V": {"on_each_member's_sign": {"agree": 4, "disagree": 0}, "on_each_pair's_order": {"agree": 4, "disagree": 1, "too_close_to_tell": 1}, "mean_difference": -0.235, "mean_absolute_difference_as_percent_of_the_mean_size": 5.8, "mean_absolute_difference_in_changes_between_members_as_percent_of_their_mean_size": 52.1}, "r²SCAN-D4 against ωB97M-V": {"on_each_member's_sign": {"agree": 4, "disagree": 0}, "on_each_pair's_order": {"agree": 4, "disagree": 1, "too_close_to_tell": 1}, "mean_difference": -0.18, "mean_absolute_difference_as_percent_of_the_mean_size": 6.4, "mean_absolute_difference_in_changes_between_members_as_percent_of_their_mean_size": 70.7}, "B2GP-PLYP-D3(BJ) against ωB97M-V": {"on_each_member's_sign": {"agree": 4, "disagree": 0}, "on_each_pair's_order": {"agree": 3, "disagree": 1, "too_close_to_tell": 2}, "mean_difference": 0.07, "mean_absolute_difference_as_percent_of_the_mean_size": 2.0, "mean_absolute_difference_in_changes_between_members_as_percent_of_their_mean_size": 22.5}}}]}